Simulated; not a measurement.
{"property": "hyperfine couplings of a paramagnetic defect, as ESR and ENDOR would see them", "host": "polar orthorhombic HfO₂", "formula": "HfO2", "defect": "Ta on a site of Hf next to Y on a site of Hf", "symbol": "Ta_Hf–Y_Hf", "charge": 1, "spin_S": "1/2", "method": "Every coupling is calculated by DFT, and not measured, in the plane-wave PAW program VASP 6.6.1 (a patched build), with the tensors as in Szász, Hornos, Marsman and Gali (Phys. Rev. B 88, 075202). Each is under its method's name: the screened hybrid HSE06; DD-PBE0, an unscreened hybrid with a share of 1/ε∞ = 0.212 of exact exchange (with ε∞ from r²SCAN in our DFT code); the meta-GGA r²SCAN; or the GGA PBEsol. With less exact exchange a trapped carrier tends to spread further. The cell has 144 sites, on r²SCAN's lattice from our DFT code, with the Γ point alone, a cutoff of 400 eV and the PAW files Hf_sv, O, Ta_sv_GW and Y_sv. The starting structure and the spin came from an earlier search over sites, shapes and spins, in r²SCAN and HSE06 in our DFT code. HSE06 relaxed it at that spin, aiming at forces under 0.05 eV/Å. Each method was then made self-consistent at that one structure and spin, from HSE06's orbitals. The contact term includes VASP's perturbative term for the core's polarisation at O, which VASP finds with a GGA's potential in every method. It leaves out the frozen core's polarisation at Hf, Ta and Y. No quadrupole coupling is given for Ta and Hf, as the field gradient there depends too much on the PAW file or on spin–orbit coupling. The calculation is scalar-relativistic, with no spin–orbit coupling, and so has no g shift and no orbital term. It has no vibrations either. Nuclear spins, moments and abundances are from EasySpin's table, after Stone (IAEA INDC(NDS)-0658 and 0650).", "lab_check": "For nuclei other than transition-metal guests' own, the method passed its check against 73 measured couplings of 45 centres: HSE06's median error in a coupling's size was 7%, with 65 within 30%. DD-PBE0's was 7%, r²SCAN's 10% and PBEsol's 19%. HSE06's median error in 16 measured quadrupole couplings' sizes was 8%, and 58 of 71 centres had the point group of their source's model. Signs weren't checked, and many of the measured values were read from abstracts or from others' tables. Another 8 measured centres have no finished calculation.", "known_error": "In tests in HSE06 on a few centres, the largest coupling of the atom with the most spin changed by up to 7% in a cell twice as large (5 centres, in SiC, AlN, Si₃N₄ and HfO₂), by up to 3% with a higher cutoff and finer grids (9 centres), and by under 1% when relaxed further (10). In the first two of those tests, weaker couplings changed by up to 11% and 6%. All of those were at the Γ point. For five more centres in smaller cells of InGaZnO₄, In₂O₃ and ZnO, three of them at a mean-value point, the higher cutoff and finer grids changed none by over 4%. In narrower gaps the spin reaches further, and the errors are larger: for Se⁺ in Si, in PBEsol, 512 sites on a mesh changed the nearest Si's coupling by about 20%, and a weaker one by over a factor of two. Each PAW file was tested on a few small radicals or free ions, against all-electron X2C in PySCF in the same functional, with the coupling's operator by our own code. Each isotope below has VASP's error in a for the worst test with s-like spin, and for the worst with pure p or d spin, whose a comes from polarisation alone, where there was such a test. Those errors are percentages of the all-electron HSE06 value, and a positive one lies on the side away from zero. With p or d spin, much of r²SCAN's and PBEsol's difference from HSE06 in a is this error in the core's treatment, so b and the atoms' spins compare the functionals more fairly. The field gradients weren't tested in that way. Quadrupole couplings of B, Zn, Ga, Ge and In may be somewhat off. Searching 61 defects again, with three times the random moves, found a lower state at 7 of their 183 stable charges (4%).", "definitions": "Couplings are for H = S·A·I, with the state's whole spin S, and include the sign of the isotope's magnetic moment. The isotropic part a is the contact term. The axial part b is half of the dipolar principal value of largest size, so an axial tensor has a + 2b along its axis and a − b across it. At g = 2, 28.0 MHz splits a line by 1 mT. Vzz is the electric field gradient's principal value of largest size, and η is |Vxx − Vyy|/|Vzz|. In the methods other than HSE06, b and Vzz are from the principal values whose axes lie nearest to HSE06's. An atom's spin is the net spin, in electrons, of all the space that is nearer to it than to any other atom, so a vacancy's is shared among its neighbours. The parts by angular momentum are those within its PAW sphere, which misses much of a diffuse orbital and can take in some of a neighbour's. Places are in Å from the defect's middle. They and the axes are in the Cartesian frame of the primitive cell below. A small v is a vacancy.", "notes": ["No a is given in r²SCAN for Ta. In the other methods it may be well off too, through the PAW file. ", "In the search for starts this host's cell held electrons even around isovalent Zr, so a weakly held electron may be partly the host's own."], "structure_in_HSE06": {"in_words": "One Ta lies on a 7-fold site of Hf, with 7 O at 1.92 to 2.25 Å. One Y lies on a 7-fold site of Hf, with 8 O at 2.18 to 3.04 Å. Those two atoms are 3.69 Å apart.", "atoms_as_element_x_y_z_spin": ["Ta 0.16 -1.34 -1.26 0.00", "Y -0.16 1.34 1.26 0.00", "O -0.69 0.25 -1.93 0.00", "O 0.68 -0.49 0.41 0.00", "O 1.12 -2.64 -2.47 0.00", "O -1.18 -2.32 -0.04 0.00", "O 1.86 -0.37 -1.93 0.00", "O 1.24 2.40 2.62 0.00", "O -1.42 -2.29 -2.49 0.00", "O 1.38 -2.75 -0.01 0.00", "O -2.00 0.30 0.49 0.01", "O -1.32 2.79 -0.03 0.00", "O 1.44 2.41 -0.02 0.00", "O -1.46 2.72 2.61 0.00", "O -0.91 0.21 3.20 0.67", "O -3.23 -0.30 3.09 0.26"]}, "spin_on_all_atoms_by_element": {"HSE06": {"Hf": -0.04, "O": 1.04, "Ta": 0.0, "Y": 0.0}, "DD-PBE0": {"Hf": -0.04, "O": 1.04, "Ta": 0.0, "Y": 0.0}, "r²SCAN": {"Hf": -0.04, "O": 1.04, "Ta": 0.0, "Y": 0.0}, "PBEsol": {"Hf": -0.03, "O": 1.03, "Ta": 0.0, "Y": 0.0}}, "isotopes": {"⁸⁹Y": {"I": "1/2", "γ/2π_MHz/T": -2.095, "natural_abundance_percent": 100.0, "tests_on_radicals": {"with pure d spin": "none", "with s-like spin": {"all_electron_a_in_HSE06_MHz": -782, "VASP's_error_percent": {"HSE06": 3, "r²SCAN": 4, "PBEsol": 3}}, "VASP's_error_in_b_in_HSE06_percent": 8}}, "¹⁸¹Ta": {"I": "7/2", "γ/2π_MHz/T": 5.163, "Q_barn": 3.17, "natural_abundance_percent": 99.988, "tests_on_radicals": {"with pure d spin": {"all_electron_a_in_HSE06_MHz": -978, "VASP's_error_percent": {"HSE06": 28, "r²SCAN": 41, "PBEsol": 19}}}}, "¹⁷O": {"I": "5/2", "γ/2π_MHz/T": -5.774, "Q_barn": -0.0256, "natural_abundance_percent": 0.038, "tests_on_radicals": {"with s-like spin": {"all_electron_a_in_HSE06_MHz": -275, "VASP's_error_percent": {"HSE06": 3, "r²SCAN": 15, "PBEsol": 6}}, "with pure p spin": {"all_electron_a_in_HSE06_MHz": -58.8, "VASP's_error_percent": {"HSE06": 5, "r²SCAN": 69, "PBEsol": 19}}, "VASP's_error_in_b_in_HSE06_percent": 2}}, "¹⁷⁷Hf": {"I": "7/2", "γ/2π_MHz/T": 1.728, "Q_barn": 3.37, "natural_abundance_percent": 18.6, "tests_on_radicals": {"with pure d spin": "none", "with s-like spin": {"all_electron_a_in_HSE06_MHz": 511, "VASP's_error_percent": {"HSE06": 10, "r²SCAN": 10, "PBEsol": 12}}, "VASP's_error_in_b_in_HSE06_percent": -7}}}, "about_the_shells": "No symmetry was imposed on the runs. The approximate point group has those of the crystal's operations that keep the nearby atoms within 0.07 Å (0.2 Å in a flexible network, if its bonds match), and the main spins and their couplings within 15%, in HSE06 or on a mesh if one was run. Spins and tensors are averaged over it, since the supercell and its k-point often have less symmetry than the defect. Where they split like nuclei by more than that, the group found is too low. A shell is the nuclei of one element that lie about as far from the defect's middle and whose principal values match within about 5% of the largest, by symmetry or by chance. Its values are their mean, and its place, neighbours and axis are those of one of them. Only the defect's own atoms, those with the most spin and the most strongly coupled are given, and none that lies nearly as close to the defect's image in the next cell. The values are for one frozen structure, whose spin can be gathered on fewer atoms than ESR finds. A real centre that hops or tunnels between like distortions shows their average, and one on another of the host's sites may differ.", "approximate_point_group": "C1", "shells": [{"nucleus": "⁸⁹Y", "count": 1, "role": "the defect's own", "place_Å": "-0.16 1.34 1.26", "from_the_nearest_atom_with_the_most_spin_Å": 2.37, "neighbours": "8 O at 2.18 to 3.04 Å", "spin_on_each_atom": {"HSE06": -0.002, "DD-PBE0": -0.002, "r²SCAN": -0.003, "PBEsol": -0.002}, "spin_in_its_sphere_in_HSE06": {"d": -0.003}, "isotropic_a_MHz": {"HSE06": 1.61, "DD-PBE0": 1.49, "r²SCAN": 1.58, "PBEsol": 1.25}, "axial_b_MHz": {"HSE06": -0.51, "DD-PBE0": -0.52, "r²SCAN": -0.52, "PBEsol": -0.53}, "principal_values_in_HSE06_MHz": [2.18, 2.06, 0.59], "axis_of_b_in_HSE06": "-0.18 -0.48 0.86"}, {"nucleus": "¹⁸¹Ta", "count": 1, "role": "the defect's own", "place_Å": "0.16 -1.34 -1.26", "from_the_nearest_atom_with_the_most_spin_Å": 4.84, "neighbours": "7 O at 1.92 to 2.25 Å", "spin_on_each_atom": {"HSE06": 0.0, "DD-PBE0": 0.0, "r²SCAN": 0.0, "PBEsol": 0.0}, "isotropic_a_MHz": {"HSE06": 0.3, "DD-PBE0": 0.33, "PBEsol": 0.62}, "axial_b_MHz": {"HSE06": 0.16, "DD-PBE0": 0.17, "r²SCAN": 0.21, "PBEsol": 0.23}, "principal_values_in_HSE06_MHz": [0.61, 0.2, 0.08], "axis_of_b_in_HSE06": "-0.07 0.29 0.95"}, {"nucleus": "¹⁷O", "count": 1, "role": "the one with the most spin in HSE06", "place_Å": "-0.91 0.21 3.20", "neighbours": "2 Hf at 2.11 to 2.15 Å, 1 Y at 2.37 Å and 1 O at 2.38 Å", "spin_on_each_atom": {"HSE06": 0.667, "DD-PBE0": 0.644, "r²SCAN": 0.572, "PBEsol": 0.462}, "spin_in_its_sphere_in_HSE06": {"s": 0.011, "p": 0.554}, "isotropic_a_MHz": {"HSE06": -50.0, "DD-PBE0": -45.5, "r²SCAN": -77.3, "PBEsol": -24.2}, "core's_part_of_a_in_HSE06_MHz": 88.4, "axial_b_MHz": {"HSE06": -103, "DD-PBE0": -100, "r²SCAN": -89.4, "PBEsol": -70.0}, "principal_values_in_HSE06_MHz": [-257, 54.0, 52.7], "axis_of_b_in_HSE06": "0.83 0.51 0.21", "quadrupole_coupling_eQVzz/h_MHz": {"HSE06": -11.4, "DD-PBE0": -10.9, "r²SCAN": -9.4, "PBEsol": -6.98}, "η_in_HSE06": 0.14}, {"nucleus": "¹⁷O", "count": 1, "place_Å": "-3.23 -0.30 3.09", "from_the_nearest_atom_with_the_most_spin_Å": 2.38, "neighbours": "3 Hf at 2.05 to 2.28 Å", "spin_on_each_atom": {"HSE06": 0.257, "DD-PBE0": 0.267, "r²SCAN": 0.273, "PBEsol": 0.263}, "spin_in_its_sphere_in_HSE06": {"s": 0.006, "p": 0.225}, "isotropic_a_MHz": {"HSE06": -35.7, "DD-PBE0": -33.3, "r²SCAN": -45.8, "PBEsol": -20.6}, "core's_part_of_a_in_HSE06_MHz": 36.4, "axial_b_MHz": {"HSE06": -42.4, "DD-PBE0": -43.8, "r²SCAN": -44.3, "PBEsol": -40.8}, "principal_values_in_HSE06_MHz": [-121, 7.12, 6.35], "axis_of_b_in_HSE06": "0.99 -0.09 0.13", "quadrupole_coupling_eQVzz/h_MHz": {"HSE06": -4.21, "DD-PBE0": -4.35, "r²SCAN": -4.22, "PBEsol": -3.84}, "η_in_HSE06": 0.51}, {"nucleus": "¹⁷O", "count": 1, "place_Å": "1.74 -0.27 3.01", "from_the_nearest_atom_with_the_most_spin_Å": 2.7, "neighbours": "3 Hf at 2.09 to 2.17 Å and 1 Y at 3.04 Å", "spin_on_each_atom": {"HSE06": 0.046, "DD-PBE0": 0.049, "r²SCAN": 0.065, "PBEsol": 0.075}, "spin_in_its_sphere_in_HSE06": {"s": 0.001, "p": 0.042}, "isotropic_a_MHz": {"HSE06": -7.67, "DD-PBE0": -7.32, "r²SCAN": -11.0, "PBEsol": -5.56}, "core's_part_of_a_in_HSE06_MHz": 6.8, "axial_b_MHz": {"HSE06": -8.15, "DD-PBE0": -8.59, "r²SCAN": -10.9, "PBEsol": -11.8}, "principal_values_in_HSE06_MHz": [-24.0, 0.6, 0.35], "axis_of_b_in_HSE06": "0.90 -0.43 0.06", "quadrupole_coupling_eQVzz/h_MHz": {"HSE06": 0.94, "DD-PBE0": 0.91, "r²SCAN": 0.93, "PBEsol": 0.93}, "η_in_HSE06": 0.52}, {"nucleus": "¹⁷⁷Hf", "count": 1, "place_Å": "-2.53 1.45 3.89", "from_the_nearest_atom_with_the_most_spin_Å": 2.15, "neighbours": "7 O at 2.05 to 2.21 Å", "spin_on_each_atom": {"HSE06": -0.018, "DD-PBE0": -0.017, "r²SCAN": -0.016, "PBEsol": -0.011}, "spin_in_its_sphere_in_HSE06": {"s": -0.001, "p": -0.001, "d": -0.018}, "isotropic_a_MHz": {"HSE06": -20.8, "DD-PBE0": -20.0, "r²SCAN": -19.2, "PBEsol": -14.9}, "axial_b_MHz": {"HSE06": 0.7, "DD-PBE0": 0.67, "r²SCAN": 0.58, "PBEsol": 0.43}, "principal_values_in_HSE06_MHz": [-22.1, -20.8, -19.4]}, {"nucleus": "¹⁷⁷Hf", "count": 1, "place_Å": "0.19 -1.46 3.85", "from_the_nearest_atom_with_the_most_spin_Å": 2.11, "neighbours": "7 O at 2.08 to 2.25 Å", "spin_on_each_atom": {"HSE06": -0.011, "DD-PBE0": -0.01, "r²SCAN": -0.011, "PBEsol": -0.008}, "spin_in_its_sphere_in_HSE06": {"s": -0.001, "p": -0.001, "d": -0.01}, "isotropic_a_MHz": {"HSE06": -19.1, "DD-PBE0": -18.2, "r²SCAN": -18.2, "PBEsol": -14.0}, "axial_b_MHz": {"HSE06": -0.64, "DD-PBE0": -0.6, "r²SCAN": -0.56, "PBEsol": -0.4}, "principal_values_in_HSE06_MHz": [-20.4, -18.6, -18.3], "axis_of_b_in_HSE06": "-0.62 0.71 -0.32"}, {"nucleus": "¹⁷⁷Hf", "count": 1, "place_Å": "-5.11 -1.36 3.84", "from_the_nearest_atom_with_the_most_spin_Å": 4.53, "neighbours": "7 O at 2.03 to 2.28 Å", "spin_on_each_atom": {"HSE06": 0.002, "DD-PBE0": 0.001, "r²SCAN": 0.0, "PBEsol": 0.001}, "spin_in_its_sphere_in_HSE06": {"p": 0.001, "d": -0.001}, "isotropic_a_MHz": {"HSE06": 2.4, "DD-PBE0": 2.26, "r²SCAN": 1.23, "PBEsol": 0.71}, "axial_b_MHz": {"HSE06": 2.04, "DD-PBE0": 2.09, "r²SCAN": 2.04, "PBEsol": 2.0}, "principal_values_in_HSE06_MHz": [6.48, 0.44, 0.28], "axis_of_b_in_HSE06": "0.80 0.42 -0.44"}], "agreement_between_methods": {"about": "Each is against HSE06. The overlap is 1 − Σ|s − s′|/Σ(|s| + |s′|) over all atoms, and is 1 where their spins are the same. The counts and the mean are over the shells above that have a principal value of 5 MHz or more in HSE06, and the mean is of the changes' sizes, in the principal value whose axis lies nearest to that of HSE06's largest. DD-PBE0 has nearly HSE06's share of exact exchange in this host, so their agreement is little test.", "DD-PBE0": {"overlap_of_the_atoms'_spins": 0.98, "shells_with_the_same_sign_of_a": "6 of 6", "same_strongest_shell": true, "mean_change_in_the_largest_principal_value_percent": 3}, "r²SCAN": {"overlap_of_the_atoms'_spins": 0.91, "shells_with_the_same_sign_of_a": "6 of 6", "same_strongest_shell": true, "mean_change_in_the_largest_principal_value_percent": 13}, "PBEsol": {"overlap_of_the_atoms'_spins": 0.81, "shells_with_the_same_sign_of_a": "6 of 6", "same_strongest_shell": true, "mean_change_in_the_largest_principal_value_percent": 26}}, "host_crystal": {"space_group": "Pca2_1", "primitive_cell_Å": ["0.0000 5.0301 0.0000", "0.0000 0.0000 5.0588", "5.2461 0.0000 0.0000"], "supercell_matrix": [[-2, 1, -1], [1, -2, -1], [-1, -2, 1]], "nearest_image_Å": 12.4}, "run_times": ["a rough start in PBEsol or PBEsol+U, an HSE06 relaxation, and the couplings in HSE06 and then in the three other methods, in VASP (144 atoms): 6,026 s on 16 vCPUs (AMD EPYC)."]}